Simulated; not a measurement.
{"formula": "Hg3SeS2", "space_group": "Cc", "property": "electronic permittivity and Born charges", "method": {"name": "HSE06 perturbation theory, with the ions held, on the structure from r²SCAN+rVV10", "program": "dft", "known_error": "In our tests of HSE06 on 19 crystals without moments, the electronic permittivity was typically 2% from the measured one, and at worst 35% too low."}, "notes": ["HSE06, or a U, can also open a gap in a crystal that is really a metal, and an insulator's response then doesn't apply to it.", "The structure's stability wasn't tested in HSE06.", "The remaining notes are on the crystal's structure and ground state.", "The ground state's two gaps alone don't show whether spin–orbit coupling has inverted the bands."], "caution": "Some of these results are doubtful; see the notes after them.", "values": {"electronic_permittivity": null, "refractive_index": null, "principal_refractive_indices": null, "birefringence": null, "reflectance_below_the_gap": null, "electronic_polarisability_Å3_per_formula_unit": null, "electronic_permittivity_tensor": null, "born_charges_e": null}, "structure": {"cell": {"a": 7.319, "b": 12.686, "c": 7.314, "beta": 109.46}, "sites": [["Hg", "4a", 0, 0.0821, 0], ["Hg", "4a", 0.0131, 0.2441, 0.5035], ["Hg", "4a", 0.0138, 0.4093, 0.0145], ["Se", "4a", 0.3844, 0.0843, 0.1299], ["S", "4a", 0.3835, 0.2535, 0.632], ["S", "4a", 0.3836, 0.4171, 0.1302]], "relaxed_in": "r²SCAN+rVV10", "starting_structure": "a calculated one from the Alexandria database"}, "ground_state": {"method": "r²SCAN+rVV10", "program": "dft", "energy_above_hull_meV_per_atom": 38, "magnetic_order": "none"}, "notes_on_the_results": {"notes": ["The numbers that follow are only as calculated, and are too unsure to count as results. The response to a field didn't converge with the k-points of our usual mesh, and no finer one was run. The DFT code puts the error of ε∞ at 15. In HSE06 the least direct gap is under 0.3 eV, which is too small for us to rely on the response to a field.", "Electronic permittivity ε∞, with the ions held: 9.56 along b, and from 8.93 to 9.59 in the plane of a and c, with a mean of 9.36. Well below the gap and above the vibrations, the mean gives a refractive index of 3.059, and the birefringence is 0.109.", "Born charges in e, as means over directions: Hg1 +2.91, Hg2 +2.91, Hg3 +2.90, Se −2.61, S1 −3.05, S2 −3.05.", "The crystal has no gap in r²SCAN+rVV10, and a separate run found one of 0.17 eV in HSE06. Band gap in HSE06, with spin–orbit coupling: 0.14 eV, against 0.17 eV without it.", "Where the gap without exact exchange is narrow or closed, as it is here, HSE06's electronic permittivity can be far off.", "The remaining notes are on the crystal's structure and ground state.", "The ground state's bands, in r²SCAN+rVV10, touch or overlap only slightly, and that functional can close a real gap."]}, "run_times": {"this_property": ["HSE06 single point (12 atoms, 3×3×3 k-mesh): 35 s on 16 vCPUs (AMD EPYC).", "HSE06 DFPT permittivity and Born charges with their ground state (12 atoms, 3×3×3 k-mesh, 6×6×6 k-mesh for the field's response in a reduced basis, 2×2×2 k-mesh for the exact exchange in that response): 50 min on 32 vCPUs (Intel Xeon).", "Together these used 27 vCPU-hours."]}}